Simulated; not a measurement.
{"formula": "CsBa2Mn2F11", "space_group": "I4/mmm", "property": "refractive index and optical absorption", "method": {"name": "r²SCAN+U by independent particles, moved to HSE06's gap, without excitons, local fields, phonons or spin–orbit coupling", "program": "dft", "known_error": "We have no test on magnets, and in our tests on 54 other crystals with direct gaps over 1.2 eV, it missed the refractive index measured below the gap by 3% on average."}, "notes": ["In a magnet one shift for all transitions is crude, and those within an ion's own shell, which colour many such crystals, are missing.", "The onsets share the error of HSE06's gap. In our tests on 44 magnetic insulators of 3d metals, HSE06 missed the measured gap, mostly an edge of absorption, by 0.7 eV on average, and was usually too wide.", "The remaining notes are on the crystal's structure and ground state.", "In our tests on five chlorides and bromides, the gap in r²SCAN with a U was up to 1.5 eV too narrow. We have tested no fluoride, whose gap may be several eV too narrow.", "r²SCAN+U can choose the wrong magnetic order, or give one to a crystal that really has none."], "structure": {"cell": {"a": 5.772, "c": 16.576}, "sites": [["Cs", "2a", 0, 0, 0], ["Ba", "4d", 0, 0.5, 0.25], ["Mn", "4e", 0, 0, 0.3781], ["F", "2b", 0, 0, 0.5], ["F", "4e", 0, 0, 0.2488], ["F", "16m", 0.2275, 0.2275, 0.3662]], "relaxed_in": "r²SCAN+U (U = 1.7 eV on Mn)", "starting_structure": "a calculated one, made by putting other elements into a structure from the Materials Project or the Crystallography Open Database and relaxing it with the learned potential PET-OMat"}, "values": {"refractive_index_at_long_wavelengths": 1.51, "electronic_permittivity": 2.29, "refractive_index_at_589_nm": 1.53, "refractive_index_at_589_nm_by_polarisation": {"across c": 1.54, "along c": 1.49}, "birefringence_at_long_wavelengths": 0.048, "birefringence_at_589_nm": 0.051, "abbe_number": 56, "onset_of_direct_absorption_at_1_per_μm_eV": 3.8, "onset_above_band_gap_eV": 0.1, "onset_of_direct_absorption_at_10_per_μm_eV": 6.53, "direct_absorption_at_589_nm_per_μm": 0, "efficiency_of_an_ideal_solar_cell_0.5_μm_thick_by_direct_absorption_percent": 0.2}, "ground_state": {"method": "r²SCAN+U", "program": "dft", "energy_above_hull_meV_per_atom": 8, "magnetic_order": "antiferromagnetic"}, "notes_on_the_results": {"notes": ["Every transition is moved up by 1.82 eV, which makes the least direct gap 3.80 eV, as in HSE06. The band gap in HSE06 is 3.70 eV, and without phonons nothing is absorbed between the two.", "The transition across r²SCAN+U's least direct gap is weak: its Kane energy 2|p|²/m is 0.03 eV, as a mean over polarisations (0.00 across c and 0.08 along c). Several states lie at each end, and the Kane energy is summed over those at one end. No transition at that point up to 3.0 eV higher has a mean Kane energy of 1 eV.", "The polarisations' onsets lie close together: their spread, from where one reaches 1 per μm to where all do, is 0.01 eV.", "Up to 11 eV, the mean ε₂, smoothed by 0.1 eV, has 7 peaks, of which the lowest in energy and the most prominent are 0.15 at 5.6 eV, 1.3 at 7.2 eV, 1.7 at 8.1 eV and 1.5 at 9.0 eV."]}, "run_times": {"this_property": ["HSE06 single point with band energies (32 atoms, 16 k-points, bands at 3 k-points, spin-polarised): 1.7 min on 16 vCPUs (Intel Xeon).", "r²SCAN+U single point with independent-particle optics (32 atoms, 100 k-points, 50-point k-mesh for the optics, 287 bands, k·p interpolation between the k-points, spin-polarised): 2.0 min on 16 vCPUs (Intel Xeon).", "r²SCAN+U single point with independent-particle optics (32 atoms, 100 k-points, 1 k-point for the optics, 89 empty bands, spin-polarised): 76 s on 16 vCPUs (Intel Xeon).", "Together these used 79 vCPU-minutes."]}}